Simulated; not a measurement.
{"formula": "MgSnI4", "space_group": "C2/m", "property": "band gap", "method": {"name": "HSE06, without phonons or spin–orbit coupling, but for the values that name the coupling", "program": "dft", "known_error": "In our tests on 31 oxides and halides of Zn, Cd, Ga, In, Ge, Sn or Sb, HSE06's gap was nearly always narrower than the measured one, by 0.55 eV on average."}, "notes": ["The change that spin–orbit coupling makes to the gap is from HSE06 made self-consistent with it.", "Coordinates of k are in the reciprocal axes of the conventional cell."], "values": {"band_gap_eV": 2.64, "gap_type": "indirect", "valence_top_at": "zone-boundary point k = (0, 0, 0.5)", "conduction_bottom_at": "zone-boundary point k = (1, 0, 0)", "least_direct_gap_eV": 2.82, "least_direct_gap_at": "zone-boundary point k = (0, 0, 0.5)", "band_gap_with_spin_orbit_eV": 2.48, "least_direct_gap_with_spin_orbit_eV": 2.66}, "structure": {"cell": {"a": 15.682, "b": 4.291, "c": 7.641, "beta": 117.99}, "sites": [["Mg", "2a", 0, 0, 0], ["Sn", "2d", 0, 0.5, 0.5], ["I", "4i", 0.128, 0, 0.8176], ["I", "4i", 0.3773, 0, 0.7312]], "relaxed_in": "r²SCAN+rVV10", "starting_structure": "a calculated one, made by putting other elements into a structure from the Materials Project or the Crystallography Open Database and relaxing it with the learned potential PET-OMat"}, "ground_state": {"method": "r²SCAN+rVV10", "program": "dft", "energy_above_hull_meV_per_atom": 16, "band_gap_eV": 2.28, "band_gap_with_spin_orbit_eV": 2.14, "magnetic_order": "none"}, "run_times": {"this_property": ["HSE06 single point with band energies, 2 runs (6 atoms): 8 s (16 k-points, bands at 1 k-point) and 15 s (48 k-points, bands at 7 k-points) on 16 vCPUs.", "HSE06+SOC single point with band energies (6 atoms, 16 k-points, bands at 1 k-point): 50 s on 16 vCPUs (Intel Xeon).", "Together these used 19 vCPU-minutes."]}}